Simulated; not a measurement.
{"material": "GaSe-type Ga₂SSe (Se–Ga–Ga–S from the bottom) on SnS₂, parallel", "series": ["One layer on SnS₂, parallel, on a common lattice: the upper layer changes", "GaSe-type Ga₂SSe (Se–Ga–Ga–S from the bottom) on one layer, parallel, on a common lattice: the lower layer changes"], "method": "Plane-wave PAW DFT in VASP, with static nuclei and a dipole correction, for a free-standing stack. It's relaxed in r²SCAN+rVV10 at 480 eV and 12×12 k-points, and again in each of rev-vdW-DF2, optB86b-vdW and LDA, on that method's own lattice. The layers are strained to one lattice, at which their tensions cancel, so there is no moiré. HSE06-D3(BJ) gives single points on the r²SCAN+rVV10 structures, at 350 eV and 9×9 k-points. Levels are generalised Kohn–Sham ones, on the mesh and the lines of symmetry, or for HSE06 on its mesh and at the main method's edges and valleys. Spin–orbit coupling is left out unless it's named, and starts with spin were tried in r²SCAN+rVV10. Each layer's type of structure is assumed, and it may never have been made in that form. The whole upper layer is shifted along the cell's long diagonal, and at each shift only its mean place in the plane is held. Each stacking keeps its symmetry, which in the hollows is threefold. Barriers and stresses are read from a Fourier series through those energies and slopes. Real bilayers switch by moving their walls, so the barrier gives no coercive field. The FFT grids are set by hand, so that compared runs share them, and VASP warns wherever one is under its accurate size.", "definitions": "In the eclipsed stacking the facing anions lie over each other, and the hollow ones are a third and two thirds of the cell's long diagonal from it. A stacking's letters are its planes' sites from the bottom, with capitals for the anions and a space between layers. Two layers are parallel if the sites run the same way from the first plane of each to its second. The binding energy is against the layers alone on the same lattice, per area of one interface, and a spacing is between the facing planes of atoms. The potential's step is the electrostatic potential in the vacuum above less that below, and so is positive where the dipole points up. An electron's vacuum level is that much higher below than above. The polarisation is the dipole per area, which is ε₀ times the step. The moved electrons are those that cross the middle of a gap as the layers are put together.", "known_errors": ["Against measurements, r²SCAN+rVV10's mean absolute error, as a share of their mean, is 16% for the steps of BN's and four dichalcogenides' parallel stacks of 2 to 6 layers (chiefly Wang et al., arXiv:2108.07659, and Cao et al., arXiv:2407.20303; 14 values, mostly too low; 18% in changes between like cases, with 13 of 16 the right way; mark met); 2.8% for a BN bilayer's steps up to 1.7 GPa (arXiv:2609.30491; 5 values, mostly too high; 13% in changes between like cases, with 10 of 10 the right way; mark met); 6% for the splittings at K between the layers of WSe₂ (2 values; 36% in changes between like cases, with 1 of 1 the right way; mark met); 7% for bilayers' shear modes (10 values, mostly too low; 29% in changes between like cases, with 4 of 4 the right way; mark met); 6% for their breathing modes (7 values, mostly too low; 48% in changes between like cases, with 5 of 5 the right way; mark met); 51% for a shear wall's width in WS₂ (Weston et al., arXiv:1911.12664, who don't define it; 1 value, too high; mark missed); 0.3% for hexagonal layers' lattice constants, against their bulk crystals' (11 values, mostly too high; 2.2% in changes between like cases, with 53 of 53 the right way; mark met); 1.6% for the distances between layers' middles, against their bulk crystals' (13 values, mostly too high; 3.4% in changes between like cases, with 67 of 67 the right way; mark met). The marks are our own, and were set beforehand.", "Barriers and binding energies weren't checked against measurements. In an early sample of these bilayers, the bridge's energy differs from the RPA's by 6% (40 cases, and 30% at worst) in r²SCAN+rVV10, and by 77% (40 cases, mostly above, and 124% at worst) in HSE06-D3(BJ). Neither the RPA nor HSE06-D3(BJ) has its own spacings, on which that energy depends steeply.", "The LDA has no long-range dispersion. Its binding energies in an early sample of bilayers differ from r²SCAN+rVV10's by 34% (144 cases, mostly below, and 50% at worst).", "In an early sample, Quantum ESPRESSO differs from VASP by 7% (47 cases, mostly below, and at worst −9.9 against +1.9 mV) in the step, and 11% (56 cases, mostly below, and 18% at worst) in the bridge's energy. Each such percentage is the sum of the differences' sizes over the sum of the values'. A later case can differ by more than the sample's worst.", "A Janus layer's own step differs between the codes through Quantum ESPRESSO's potentials, which were made for PBE. In one MoSSe layer its step is 11% under VASP's with PseudoDojo's and 5% over with SG15's, while harder potentials move VASP's by under 2%.", "Band edges and gaps weren't checked against measurements. These methods' gaps, HSE06's included, are usually under a free layer's quasiparticle gap."], "layers_from_the_bottom": [{"layer": "SnS₂", "structure": "octahedral (T)", "r²SCAN+rVV10": {"own_lattice_constant_A": 3.655, "strain_percent": 0.13, "size_of_its_own_step_V": 0.0}}, {"layer": "GaSe-type Ga₂SSe (Se–Ga–Ga–S from the bottom)", "structure": "of GaSe's type", "r²SCAN+rVV10": {"own_lattice_constant_A": 3.664, "strain_percent": -0.12, "size_of_its_own_step_V": 0.216}}], "symmetry": "The two hollow stackings aren't related by symmetry, so they can differ in energy, and their dipoles needn't be opposite.", "lattice_constant_A": {"r²SCAN+rVV10": 3.66, "rev-vdW-DF2": 3.685, "optB86b-vdW": 3.677, "LDA": 3.62}, "binding_energy_in_the_lower_hollow_meV_per_A2": {"r²SCAN+rVV10": 15.43, "LDA": 9.93}, "stackings": {"first hollow": {"sites": "AbC AbbA", "spacing_A": {"r²SCAN+rVV10": 3.185, "rev-vdW-DF2": 3.061, "optB86b-vdW": 3.073, "LDA": 2.928}, "potential's_step_mV": {"r²SCAN+rVV10": -167.8, "rev-vdW-DF2": -136.2, "optB86b-vdW": -147.7, "LDA": -101.7, "HSE06-D3(BJ)": -187.6}, "upward_force_left_on_the_upper_layer_eV_per_A_per_cell": {"HSE06-D3(BJ)": -0.084}, "electrons_moved_up_1e12_per_cm2": {"r²SCAN+rVV10": [-1.67]}, "shear_mode_of_rigid_layers_per_cm": {"r²SCAN+rVV10": 16.1, "rev-vdW-DF2": 17.6, "optB86b-vdW": 17.4, "LDA": 19.0}, "breathing_mode_of_rigid_layers_per_cm": {"r²SCAN+rVV10": 28.6, "rev-vdW-DF2": 29.0, "optB86b-vdW": 29.0, "LDA": 29.5}, "gap_eV": {"r²SCAN+rVV10": 0.95, "rev-vdW-DF2": 0.632, "rev-vdW-DF2 with spin–orbit coupling": 0.615, "optB86b-vdW": 0.662, "LDA": 0.649, "HSE06": 1.437}, "valence_and_conduction_edges_against_the_vacuum_above_eV": {"r²SCAN+rVV10": [-6.297, -5.348], "rev-vdW-DF2": [-6.239, -5.607], "rev-vdW-DF2 with spin–orbit coupling": [-6.219, -5.604], "optB86b-vdW": [-6.215, -5.553], "LDA": [-6.159, -5.51], "HSE06": [-6.584, -5.147]}, "their_places": {"r²SCAN+rVV10": ["0.24 of the way from Γ to K, with 7% and 93% on the layers from the bottom", "M, with 98% and 2% on the layers from the bottom"], "rev-vdW-DF2 with spin–orbit coupling": ["0.25 of the way from Γ to K, with 9% and 91% on the layers from the bottom", "M, with 96% and 4% on the layers from the bottom"], "HSE06": ["0.24 of the way from Γ to K, with 7% and 93% on the layers from the bottom", "M, with 98% and 2% on the layers from the bottom"]}}, "second hollow": {"sites": "AbC BccB", "energy_over_the_first_hollow_meV_per_cell": {"r²SCAN+rVV10": -1.78, "optB86b-vdW": 2.38, "LDA": 0.82, "HSE06-D3(BJ)": 2.01}, "spacing_A": {"r²SCAN+rVV10": 3.203, "rev-vdW-DF2": 3.109, "optB86b-vdW": 3.115, "LDA": 2.981}, "potential's_step_mV": {"r²SCAN+rVV10": -155.4, "rev-vdW-DF2": -132.2, "optB86b-vdW": -143.2, "LDA": -94.9, "HSE06-D3(BJ)": -175.4}, "upward_force_left_on_the_upper_layer_eV_per_A_per_cell": {"HSE06-D3(BJ)": -0.083}, "electrons_moved_up_1e12_per_cm2": {"r²SCAN+rVV10": [-2.1]}, "shear_mode_of_rigid_layers_per_cm": {"r²SCAN+rVV10": 16.0, "rev-vdW-DF2": 16.3, "optB86b-vdW": 16.3, "LDA": 17.7}, "breathing_mode_of_rigid_layers_per_cm": {"r²SCAN+rVV10": 29.9, "rev-vdW-DF2": 30.6, "optB86b-vdW": 30.5, "LDA": 31.5}, "gap_eV": {"r²SCAN+rVV10": 0.941, "rev-vdW-DF2": 0.612, "rev-vdW-DF2 with spin–orbit coupling": 0.594, "optB86b-vdW": 0.643, "LDA": 0.628, "HSE06": 1.433}, "valence_and_conduction_edges_against_the_vacuum_above_eV": {"r²SCAN+rVV10": [-6.303, -5.362], "rev-vdW-DF2": [-6.252, -5.64], "rev-vdW-DF2 with spin–orbit coupling": [-6.232, -5.638], "optB86b-vdW": [-6.226, -5.583], "LDA": [-6.179, -5.551], "HSE06": [-6.589, -5.156]}, "their_places": {"r²SCAN+rVV10": ["0.24 of the way from Γ to K, with 7% and 93% on the layers from the bottom", "M, with 98% and 2% on the layers from the bottom"], "rev-vdW-DF2 with spin–orbit coupling": ["0.25 of the way from Γ to K, with 8% and 92% on the layers from the bottom", "M, with 97% and 3% on the layers from the bottom"], "HSE06": ["0.24 of the way from Γ to K, with 6% and 94% on the layers from the bottom", "M, with 98% and 2% on the layers from the bottom"]}}, "bridge": {"sites": "midway between the hollows", "energy_over_the_first_hollow_meV_per_cell": {"r²SCAN+rVV10": 13.25, "LDA": 17.17, "HSE06-D3(BJ)": 22.88}, "spacing_A": {"r²SCAN+rVV10": 3.313, "LDA": 3.102}, "potential's_step_mV": {"r²SCAN+rVV10": -173.9, "LDA": -120.5, "HSE06-D3(BJ)": -191.2}, "upward_force_left_on_the_upper_layer_eV_per_A_per_cell": {"HSE06-D3(BJ)": -0.081}}, "eclipsed": {"sites": "AbC CaaC", "energy_over_the_first_hollow_meV_per_cell": {"r²SCAN+rVV10": 66.51, "optB86b-vdW": 74.92, "LDA": 65.31, "HSE06-D3(BJ)": 106.99}, "spacing_A": {"r²SCAN+rVV10": 3.858, "rev-vdW-DF2": 3.765, "optB86b-vdW": 3.761, "LDA": 3.724}, "potential's_step_mV": {"r²SCAN+rVV10": -213.6, "rev-vdW-DF2": -225.7, "optB86b-vdW": -232.9, "LDA": -196.0, "HSE06-D3(BJ)": -220.8}, "upward_force_left_on_the_upper_layer_eV_per_A_per_cell": {"HSE06-D3(BJ)": -0.071}}}, "sliding_between_the_hollows": {"change_in_the_step_from_the_first_to_the_second_mV": {"r²SCAN+rVV10": 12.4, "rev-vdW-DF2": 4.0, "optB86b-vdW": 4.5, "LDA": 6.8, "HSE06-D3(BJ)": 12.3}, "half_the_change_in_polarisation_pC_per_m": {"r²SCAN+rVV10": 0.055, "rev-vdW-DF2": 0.018, "optB86b-vdW": 0.02, "LDA": 0.03, "HSE06-D3(BJ)": 0.054}, "methods_agree_on_that_change's_sign": "yes", "methods_agree_on_the_lower_hollow": "no", "barrier_from_the_lower_hollow_meV_per_cell": {"r²SCAN+rVV10": 15.09, "LDA": 17.17}, "barrier_from_the_lower_hollow_meV_per_A2": {"r²SCAN+rVV10": 1.3, "LDA": 1.513}, "barrier_from_the_higher_hollow_meV_per_cell": {"r²SCAN+rVV10": 13.3, "LDA": 16.35}, "largest_shear_stress_out_of_the_lower_hollow_MPa": {"r²SCAN+rVV10": 291.0, "optB86b-vdW": 341.0, "LDA": 376.0}}, "r²SCAN+rVV10_along_the_long_diagonal": {"shift_from_the_eclipsed_stacking_A": [0.0, 1.057, 2.113, 2.641, 3.17, 3.698, 4.226, 5.283], "energy_meV_per_cell": [66.51, 41.83, 0.0, 7.82, 13.25, 6.48, -1.78, 41.36], "spacing_A": [3.858, 3.576, 3.185, 3.259, 3.313, 3.264, 3.203, 3.574], "potential's_step_mV": [-213.6, -197.5, -167.8, -172.7, -173.9, -164.3, -155.4, -195.5]}, "r²SCAN+rVV10_structure_in_the_second_hollow": {"cell_A": [[3.1695, -1.8299, 0.0], [3.1695, 1.8299, 0.0], [0.0, 0.0, 25.0]], "fractional_positions": {"S": "0.0000 0.0000 0.2832; 0.6667 0.6667 0.4004; 0.3333 0.3333 0.7155", "Sn": "0.3333 0.3333 0.3418", "Se": "0.3333 0.3333 0.5285", "Ga": "0.6667 0.6667 0.5766; 0.6667 0.6667 0.6740"}}, "run_times": ["r²SCAN+rVV10 relaxation in VASP, 10 runs (3 to 4 atoms): 57 to 804 s each on 8 vCPUs (AMD EPYC, Intel Xeon).", "r²SCAN+rVV10 relaxation in VASP, 10 runs (4 to 7 atoms): 542 to 1,526 s each on 16 vCPUs (AMD EPYC, Intel Xeon).", "r²SCAN+rVV10 single point and bands in VASP, 2 runs (7 atoms): 371 to 423 s each on 32 vCPUs (AMD EPYC).", "r²SCAN+rVV10 single points in VASP, 2 runs (7 atoms): 770 to 827 s each on 16 vCPUs (AMD EPYC).", "rev-vdW-DF2 relaxation in VASP, 13 runs (3 to 7 atoms): 33 to 477 s each on 8 vCPUs (AMD EPYC, Intel Xeon).", "rev-vdW-DF2 relaxation in VASP, 5 runs (7 atoms): 199 to 431 s each on 16 vCPUs (AMD EPYC).", "rev-vdW-DF2 single point and bands in VASP, 2 runs (7 atoms): 124 to 142 s each on 16 vCPUs (AMD EPYC, Intel Xeon).", "rev-vdW-DF2 single point and bands with spin–orbit coupling in VASP, 2 runs (7 atoms): 676 to 872 s each on 32 vCPUs (AMD EPYC).", "rev-vdW-DF2 single points in VASP, 2 runs (7 atoms): 423 to 627 s each on 8 vCPUs (AMD EPYC).", "optB86b-vdW relaxation in VASP, 13 runs (3 to 7 atoms): 36 to 427 s each on 8 vCPUs (AMD EPYC, Intel Xeon).", "optB86b-vdW relaxation in VASP, 5 runs (7 atoms): 307 to 446 s each on 16 vCPUs (AMD EPYC).", "optB86b-vdW single point and bands in VASP, 2 runs (7 atoms): 168 to 189 s each on 16 vCPUs (AMD EPYC).", "optB86b-vdW single points in VASP, 2 runs (7 atoms): 348 to 713 s each on 8 vCPUs (AMD EPYC).", "LDA relaxation in VASP, 13 runs (3 to 7 atoms): 16 to 498 s each on 8 vCPUs (AMD EPYC, Intel Xeon).", "LDA relaxation in VASP, 5 runs (7 atoms): 197 to 447 s each on 16 vCPUs (AMD EPYC).", "LDA single point and bands in VASP, 2 runs (7 atoms): 101 to 112 s each on 16 vCPUs (AMD EPYC, Intel Xeon).", "LDA single points in VASP, 2 runs (7 atoms): 433 to 455 s each on 8 vCPUs (AMD EPYC).", "HSE06-D3(BJ) single point in VASP, 4 runs (7 atoms): 1,611 to 3,191 s each on 32 vCPUs (AMD EPYC, Intel Xeon).", "r²SCAN+rVV10 single points with spin in VASP, 2 runs (7 atoms): 702 to 939 s each on 16 vCPUs (AMD EPYC, Intel Xeon).", "r²SCAN+rVV10 single points of the layers, together and alone, in VASP, 2 runs (7 atoms): 399 to 422 s each on 16 vCPUs (AMD EPYC, Intel Xeon).", "r²SCAN+rVV10 relaxation in VASP (7 atoms): 690 s on 32 vCPUs (AMD EPYC)."]}